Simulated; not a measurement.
{"formula": "BiGaAl2S6", "space_group": "C2/c", "property": "infrared spectrum", "method": {"name": "r²SCAN+rVV10, from the harmonic vibrations at Γ and the Born charges, with the response to a field in r²SCAN", "program": "dft", "known_error": "In our tests of r²SCAN on 200 measured infrared and Raman lines of 41 crystals, half of the frequencies were within 1.6% and nine in ten within 7%, soft ones worst, but no intensity was compared with a measurement."}, "notes": ["By symmetry, the optical modes are 14Ag + 16Bg, seen in Raman spectra alone; and 13Au + 14Bu, seen in infrared spectra alone.", "Only a few kinds of bond are examined in naming a mode's motion, so it may also stretch others.", "The lines are at their harmonic, transverse frequencies. Stability away from Γ wasn't calculated. Intensities are areas, averaged over directions and for a mole of the formula as it's written. A relative one has the largest as 100, and is null where symmetry forbids the line. Brackets give the direction of the field that is absorbed. Only the main shares of the kinetic energy are given.", "The values leave out spin–orbit coupling.", "The remaining notes are on the crystal's structure and ground state.", "Without spin–orbit coupling, the gap in r²SCAN+rVV10 of a compound of Pb, Bi or Po can be far wider than the real one, as it is in PbTe and Bi₂Te₃.", "With spin–orbit coupling a gap in r²SCAN+rVV10 is usually too narrow, so it needn't be nearer the real one than the gap without."], "structure": {"cell": {"a": 12.534, "b": 12.477, "c": 6.73, "beta": 112.03}, "sites": [["Bi", "4e", 0, 0.0899, 0.25], ["Ga", "4e", 0, 0.8161, 0.25], ["Al", "8f", 0.0802, 0.4148, 0.1289], ["S", "8f", 0.1195, 0.43, 0.4915], ["S", "8f", 0.1253, 0.2528, 0.0636], ["S", "8f", 0.1287, 0.0685, 0.688]], "relaxed_in": "r²SCAN+rVV10", "starting_structure": "a calculated one from the Alexandria database"}, "values": {"infrared_active_lines": 27, "strongest_line_cm-1": 507, "its_intensity_km_per_mol": 1227, "total_intensity_km_per_mol": 4584, "highest_polar_longitudinal_frequency_cm-1": 555, "lines": [{"frequency_cm-1": 32, "symmetry": "Bg", "relative_intensity": null, "raman_active": true, "kinetic_energy": "Bi 75%, S 24%"}, {"frequency_cm-1": 37, "symmetry": "Bu (⊥ b)", "relative_intensity": 1, "raman_active": false, "kinetic_energy": "S 41%, Bi 34%, Al 24%"}, {"frequency_cm-1": 57, "symmetry": "Bg", "relative_intensity": null, "raman_active": true, "kinetic_energy": "S 45%, Ga 42%"}, {"frequency_cm-1": 66, "symmetry": "Bu (⊥ b)", "relative_intensity": 6, "raman_active": false, "kinetic_energy": "Bi 39%, S 36%, Al 24%"}, {"frequency_cm-1": 68, "symmetry": "Ag", "relative_intensity": null, "raman_active": true, "kinetic_energy": "Bi 76%"}, {"frequency_cm-1": 73, "symmetry": "Bg", "relative_intensity": null, "raman_active": true, "kinetic_energy": "Bi 63%, Ga 22%"}, {"frequency_cm-1": 76, "symmetry": "Bu (⊥ b)", "relative_intensity": 4, "raman_active": false, "kinetic_energy": "S 45%, Ga 34%, Al 16%"}, {"frequency_cm-1": 80, "symmetry": "Au (∥ b)", "relative_intensity": 2, "raman_active": false, "kinetic_energy": "S 49%, Bi 35%, Al 16%"}, {"frequency_cm-1": 100, "symmetry": "Bu (⊥ b)", "relative_intensity": 10, "raman_active": false, "kinetic_energy": "S 54%, Ga 21%, Bi 16%"}, {"frequency_cm-1": 105, "symmetry": "Bg", "relative_intensity": null, "raman_active": true, "kinetic_energy": "S 57%, Ga 18%"}, {"frequency_cm-1": 115, "symmetry": "Ag", "relative_intensity": null, "raman_active": true, "kinetic_energy": "S 49%, Ga 25%, Al 18%"}, {"frequency_cm-1": 127, "symmetry": "Bg", "relative_intensity": null, "raman_active": true, "kinetic_energy": "S 43%, Bi 32%, Ga 17%"}, {"frequency_cm-1": 130, "symmetry": "Au (∥ b)", "relative_intensity": 12, "raman_active": false, "kinetic_energy": "S 85%"}, {"frequency_cm-1": 133, "symmetry": "Bu (⊥ b)", "relative_intensity": 5, "raman_active": false, "kinetic_energy": "S 44%, Al 25%, Ga 23%"}, {"frequency_cm-1": 134, "symmetry": "Au (∥ b)", "relative_intensity": 0, "raman_active": false, "kinetic_energy": "S 45%, Al 41%"}, {"frequency_cm-1": 137, "symmetry": "Ag", "relative_intensity": null, "raman_active": true, "kinetic_energy": "S 84%"}, {"frequency_cm-1": 141, "symmetry": "Bg", "relative_intensity": null, "raman_active": true, "kinetic_energy": "S 46%, Ga 25%, Al 20%"}, {"frequency_cm-1": 152, "symmetry": "Au (∥ b)", "relative_intensity": 1, "raman_active": false, "kinetic_energy": "Ga 49%, S 38%"}, {"frequency_cm-1": 154, "symmetry": "Ag", "relative_intensity": null, "raman_active": true, "kinetic_energy": "S 55%, Ga 24%"}, {"frequency_cm-1": 154, "symmetry": "Bu (⊥ b)", "relative_intensity": 13, "raman_active": false, "kinetic_energy": "S 74%, Ga 24%"}, {"frequency_cm-1": 169, "symmetry": "Bg", "relative_intensity": null, "raman_active": true, "kinetic_energy": "S 70%, Al 27%"}, {"frequency_cm-1": 179, "symmetry": "Bg", "relative_intensity": null, "raman_active": true, "kinetic_energy": "S 70%, Al 26%"}, {"frequency_cm-1": 184, "symmetry": "Bu (⊥ b)", "relative_intensity": 41, "raman_active": false, "kinetic_energy": "S 90%"}, {"frequency_cm-1": 193, "symmetry": "Bg", "relative_intensity": null, "raman_active": true, "kinetic_energy": "S 91%"}, {"frequency_cm-1": 200, "symmetry": "Ag", "relative_intensity": null, "raman_active": true, "kinetic_energy": "S 69%, Al 26%"}, {"frequency_cm-1": 216, "symmetry": "Ag", "relative_intensity": null, "raman_active": true, "kinetic_energy": "S 52%, Al 48%"}, {"frequency_cm-1": 227, "symmetry": "Au (∥ b)", "relative_intensity": 8, "raman_active": false, "kinetic_energy": "S 95%"}, {"frequency_cm-1": 230, "symmetry": "Bu (⊥ b)", "relative_intensity": 6, "raman_active": false, "kinetic_energy": "S 92%"}, {"frequency_cm-1": 243, "symmetry": "Au (∥ b)", "relative_intensity": 3, "raman_active": false, "kinetic_energy": "S 77%, Al 23%"}, {"frequency_cm-1": 244, "symmetry": "Ag", "relative_intensity": null, "raman_active": true, "kinetic_energy": "S 97%"}, {"frequency_cm-1": 254, "symmetry": "Bg", "relative_intensity": null, "raman_active": true, "kinetic_energy": "S 97%"}, {"frequency_cm-1": 260, "symmetry": "Ag", "relative_intensity": null, "raman_active": true, "kinetic_energy": "S 92%"}, {"frequency_cm-1": 262, "symmetry": "Bu (⊥ b)", "relative_intensity": 11, "raman_active": false, "kinetic_energy": "S 85%"}, {"frequency_cm-1": 267, "symmetry": "Au (∥ b)", "relative_intensity": 25, "raman_active": false, "kinetic_energy": "S 86%"}, {"frequency_cm-1": 278, "symmetry": "Ag", "relative_intensity": null, "raman_active": true, "kinetic_energy": "S 53%, Al 47%"}, {"frequency_cm-1": 291, "symmetry": "Au (∥ b)", "relative_intensity": 0, "raman_active": false, "kinetic_energy": "S 77%, Al 21%"}, {"frequency_cm-1": 305, "symmetry": "Bg", "relative_intensity": null, "raman_active": true, "kinetic_energy": "S 62%, Al 22%, Ga 15%", "motion": "stretches Ga–S and Al–S"}, {"frequency_cm-1": 307, "symmetry": "Ag", "relative_intensity": null, "raman_active": true, "kinetic_energy": "S 80%", "motion": "stretches Ga–S"}, {"frequency_cm-1": 307, "symmetry": "Au (∥ b)", "relative_intensity": 0, "raman_active": false, "kinetic_energy": "S 69%, Al 31%", "motion": "stretches Al–S"}, {"frequency_cm-1": 313, "symmetry": "Bg", "relative_intensity": null, "raman_active": true, "kinetic_energy": "S 61%, Al 27%"}, {"frequency_cm-1": 315, "symmetry": "Bu (⊥ b)", "relative_intensity": 13, "raman_active": false, "kinetic_energy": "S 71%, Ga 24%", "motion": "stretches Ga–S"}, {"frequency_cm-1": 321, "symmetry": "Au (∥ b)", "relative_intensity": 7, "raman_active": false, "kinetic_energy": "S 81%", "motion": "stretches Ga–S"}, {"frequency_cm-1": 322, "symmetry": "Ag", "relative_intensity": null, "raman_active": true, "kinetic_energy": "S 84%", "motion": "stretches Ga–S"}, {"frequency_cm-1": 334, "symmetry": "Bg", "relative_intensity": null, "raman_active": true, "kinetic_energy": "S 68%, Ga 24%", "motion": "stretches Ga–S"}, {"frequency_cm-1": 342, "symmetry": "Ag", "relative_intensity": null, "raman_active": true, "kinetic_energy": "S 86%", "motion": "stretches Al–S"}, {"frequency_cm-1": 360, "symmetry": "Bu (⊥ b)", "relative_intensity": 12, "raman_active": false, "kinetic_energy": "S 55%, Ga 38%", "motion": "stretches Ga–S"}, {"frequency_cm-1": 373, "symmetry": "Au (∥ b)", "relative_intensity": 0, "raman_active": false, "kinetic_energy": "S 92%", "motion": "stretches Al–S"}, {"frequency_cm-1": 390, "symmetry": "Bg", "relative_intensity": null, "raman_active": true, "kinetic_energy": "S 81%, Ga 16%", "motion": "stretches Ga–S"}, {"frequency_cm-1": 396, "symmetry": "Bu (⊥ b)", "relative_intensity": 57, "raman_active": false, "kinetic_energy": "S 53%, Al 47%", "motion": "stretches Al–S"}, {"frequency_cm-1": 408, "symmetry": "Ag", "relative_intensity": null, "raman_active": true, "kinetic_energy": "S 56%, Al 44%", "motion": "stretches Al–S"}, {"frequency_cm-1": 413, "symmetry": "Bu (⊥ b)", "relative_intensity": 34, "raman_active": false, "kinetic_energy": "Al 52%, S 47%", "motion": "stretches Al–S"}, {"frequency_cm-1": 424, "symmetry": "Bg", "relative_intensity": null, "raman_active": true, "kinetic_energy": "Al 62%, S 38%", "motion": "stretches Al–S"}, {"frequency_cm-1": 457, "symmetry": "Au (∥ b)", "relative_intensity": 0, "raman_active": false, "kinetic_energy": "Al 68%, S 32%", "motion": "stretches Al–S"}, {"frequency_cm-1": 498, "symmetry": "Bu (⊥ b)", "relative_intensity": 2, "raman_active": false, "kinetic_energy": "Al 58%, S 41%", "motion": "stretches Al–S"}, {"frequency_cm-1": 507, "symmetry": "Au (∥ b)", "relative_intensity": 100, "raman_active": false, "kinetic_energy": "Al 62%, S 38%", "motion": "stretches Al–S"}, {"frequency_cm-1": 519, "symmetry": "Bg", "relative_intensity": null, "raman_active": true, "kinetic_energy": "Al 67%, S 32%", "motion": "stretches Al–S"}, {"frequency_cm-1": 538, "symmetry": "Ag", "relative_intensity": null, "raman_active": true, "kinetic_energy": "Al 64%, S 36%", "motion": "stretches Al–S"}]}, "ground_state": {"method": "r²SCAN+rVV10", "program": "dft", "energy_above_hull_meV_per_atom": 82, "magnetic_order": "none"}, "notes_on_the_results": {"notes": ["The Born charges, as means over directions and each element's atoms, are 4.04 for Bi, 2.26 for Ga, 2.69 for Al and −1.94 for S. A line's dipole needn't follow from the mean Born charges, since their principal values run from 1.84 to 6.28 for Bi, from 1.20 to 2.99 for Ga, from 2.23 to 3.34 for Al and from −3.23 to −0.81 for S."]}, "run_times": {"this_property": ["r²SCAN+rVV10 finite-difference Γ-point phonons with their ground state (20 atoms, 36 k-points): 3.0 min on 16 vCPUs (AMD EPYC).", "r²SCAN DFPT permittivity and Born charges with their ground state (20 atoms, 36 k-points, further k-points of its own for the field's response): 19 s on 16 vCPUs (AMD EPYC).", "Together these used 54 vCPU-minutes."]}}